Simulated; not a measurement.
{"formula": "Ba2PtZn3Ge4", "space_group": "P-4m2", "property": "relaxed structure and formation energy", "method": {"name": "r²SCAN", "program": "dft", "known_error": "On alloys and other crystals with few anions or none in our tests, it missed measured formation enthalpies by 0.05 eV per atom and volumes by 1.5% on average. Its competing phases and elements may have used any of our builds. Put on one zero, their energies agreed within 0.13 meV per atom in nine of ten, but about one magnetic run in fifty ended in another state."}, "notes": ["A learned potential took the relaxation's first steps, and DFT finished it. No distortion of lower symmetry was looked for, except any that an order of spins or orbitals brings, so the crystal may be unstable against one.", "The values with spin–orbit coupling rest on a further run, with no atom moved. All the others leave it out.", "The hull is built from a list of measured and predicted phases of these elements, in the same method. Most of those were relaxed by a learned potential and then loosely by DFT, which in a few left the potential's cell as it was.", "In our tests the cohesive energies of 22 transition metals missed by 0.4 eV per atom on average, and a compound carries its elements' errors in proportion.", "The states at the Fermi level are averaged over about 0.1 eV.", "A label such as Zn1 counts that element's sites, in the structure's order.", "The formation energy is relative to bcc Ba, fcc Pt, hcp Zn and diamond Ge.", "Our list of phases has no other structure of this formula, so none was compared."], "structure": {"cell": {"a": 4.507, "c": 10.579}, "sites": [["Ba", "2g", 0, 0.5, 0.2485], ["Pt", "1a", 0, 0, 0], ["Zn", "1b", 0.5, 0.5, 0], ["Zn", "2g", 0, 0.5, 0.6285], ["Ge", "1c", 0.5, 0.5, 0.5], ["Ge", "1d", 0, 0, 0.5], ["Ge", "2g", 0, 0.5, 0.8802]], "relaxed_in": "r²SCAN", "before_relaxation": {"source": "a calculated one from the Alexandria database", "space_group": "P-4m2", "cell": {"a": 4.524, "c": 10.777}, "sites": [["Ba", "2g", 0, 0.5, 0.2484], ["Pt", "1a", 0, 0, 0], ["Zn", "1b", 0.5, 0.5, 0], ["Zn", "2g", 0, 0.5, 0.6307], ["Ge", "1c", 0.5, 0.5, 0.5], ["Ge", "1d", 0, 0, 0.5], ["Ge", "2g", 0, 0.5, 0.8797]]}}, "values": {"formation_energy_eV_per_atom": -0.487, "energy_above_hull_meV_per_atom": 73, "cohesive_energy_eV_per_atom": 3.46, "band_gap_eV": 0.0, "states_at_fermi_level_per_eV_per_atom": 0.34, "unenhanced_sommerfeld_coefficient_mJ_per_K2_per_mol_of_atoms": 0.8, "density_g_per_cm3": 7.39, "volume_Å3_per_atom": 21.49, "magnetic_order": "none", "formation_energy_with_spin_orbit_eV_per_atom": -0.482, "band_gap_with_spin_orbit_eV": 0.0, "states_at_fermi_level_with_spin_orbit_per_eV_per_atom": 0.33, "dimensions_of_bonding": 3, "is_polar": false, "nearest_neighbours_Å": {"Pt–Ge": 2.59, "Zn–Ge": 2.59, "Ba–Zn": 3.44}, "neighbours": {"Ba": "6 Zn (4 at 3.44 and 2 at 3.46 Å), 2 Pt at 3.46 Å and 8 Ge (4 at 3.47 and 4 at 3.49 Å) [1 more Ge at 3.90 Å]", "Pt": "4 Ge at 2.59 Å, 4 Zn at 3.19 Å and 4 Ba at 3.46 Å", "Zn1": "4 Ge at 2.59 Å, 4 Pt at 3.19 Å and 4 Ba at 3.46 Å", "Zn2": "5 Ge (4 at 2.63 and 1 at 2.66 Å) and 4 Ba at 3.44 Å", "Ge1 and Ge2": "4 Zn at 2.63 Å, 4 Ge at 3.19 Å and 4 Ba at 3.49 Å", "Ge3": "2 Pt at 2.59 Å, 3 Zn (2 at 2.59 and 1 at 2.66 Å) and 4 Ba at 3.47 Å [1 more Ba at 3.90 Å]"}, "lowest_mixture_of_other_formulas": [{"formula": "BaZn2Ge2", "space_group": "I4/mmm", "share_of_atoms": 0.6, "formation_energy_eV_per_atom": -0.446, "structure_is_from": "the Materials Project"}, {"formula": "BaPtGe3", "space_group": "I4mm", "share_of_atoms": 0.2, "formation_energy_eV_per_atom": -0.676, "structure_is_from": "the Materials Project"}, {"formula": "BaPtGe", "space_group": "P2_13", "share_of_atoms": 0.12, "formation_energy_eV_per_atom": -1.021, "structure_is_from": "the Materials Project"}, {"formula": "PtZn3", "space_group": "I4/mmm", "share_of_atoms": 0.08, "formation_energy_eV_per_atom": -0.441, "structure_is_from": "the Materials Project"}], "energy_above_that_mixture_meV_per_atom": 73}, "notes_on_the_results": {"notes": ["No lower state came from starting with parallel spins."]}, "run_times": {"relaxation_and_ground_state": ["The learned potential PET-MAD, first guess at the structure, which DFT may not use (10 atoms): 19 s on 4 vCPUs (AMD EPYC).", "r²SCAN single point, 5 runs (10 atoms): from 13 s (144 k-points, light settings) to 24 s (144 k-points, spin-polarised, light settings) on 4 vCPUs (AMD EPYC), summing to 1.7 min.", "r²SCAN relaxation (10 atoms, 196 k-points, 5 steps): 9 s on 16 vCPUs (AMD EPYC).", "r²SCAN single point with band energies (10 atoms, 216 k-points, bands at 121 k-points): 16 s on 16 vCPUs (AMD EPYC).", "r²SCAN single point with density of states (10 atoms, 147 k-points, 1,176-point k-mesh for the density of states): 15 s on 16 vCPUs (AMD EPYC).", "r²SCAN+SOC single point with density of states (10 atoms, 147 k-points, 1,176-point k-mesh for the density of states): 37 s on 16 vCPUs (AMD EPYC).", "Together these used 28 vCPU-minutes."]}}